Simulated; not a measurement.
{"formula": "LaVF5", "space_group": "C2/c", "property": "effective masses", "method": {"name": "r²SCAN+U without spin–orbit coupling or phonons, as the bare bands' conductivity masses, averaged over each edge's carriers at 300 K", "program": "The DFT code and BoltzTraP2 26.3.1"}, "notes": ["A carrier's mass is the harmonic mean over directions.", "The distance to the next band is the least at one k-point, among the states within 0.1 eV of the edge.", "A density-of-states mass is that of one band with both spins which would hold as many carriers.", "The moments are held in their order, which a real crystal may have lost at 300 K. Another order, even of nearly the same energy, can halve or double a heavy mass.", "Values are capped at 50 mₑ. A heavier mass is only rough, and the interpolation's noise can make it far too light.", "These masses can depend strongly on the U, and with the same U two codes differed by a quarter in one of our tests. Real carriers in such a crystal may hop as small polarons, which are left out.", "Coordinates of k are in the reciprocal axes of the conventional cell.", "The remaining notes are on the crystal's structure and ground state.", "In our tests on five chlorides and bromides, the gap in r²SCAN with a U was up to 1.5 eV too narrow. We have tested no fluoride, whose gap may be several eV too narrow.", "r²SCAN+U can choose the wrong magnetic order, or give one to a crystal that really has none."], "caution": "Some of these results are doubtful; see the notes after them.", "values": {"electron_mass_mₑ": "over 50", "electron_masses_by_direction_mₑ": {"along c": 26, "along b": "over 50", "normal to the bc plane": "over 50"}, "electron_density_of_states_mass_mₑ": 44, "effective_density_of_conduction_states_at_300_K_per_cm3": 7.2e+21, "conduction_bottom_at": "Γ", "distance_to_the_next_conduction_band_of_its_spin_eV": 0.0, "distance_to_the_conduction_bottom_of_the_other_spin_eV": 0.0, "hole_mass_mₑ": 7.2, "hole_masses_by_direction_mₑ": {"along c": 2.5, "normal to the bc plane": "over 50", "along b": "over 50"}, "hole_density_of_states_mass_mₑ": 8.9, "effective_density_of_valence_states_at_300_K_per_cm3": 6.6e+20, "valence_top_at": "zone-boundary point k = (1, 0, 0)", "distance_to_the_next_valence_band_of_its_spin_eV": 0.1, "distance_to_the_valence_top_of_the_other_spin_eV": "over 3"}, "structure": {"cell": {"a": 9.493, "b": 6.835, "c": 8.022, "beta": 115}, "sites": [["La", "4e", 0, 0.4455, 0.25], ["V", "4a", 0, 0, 0], ["F", "4e", 0, 0.091, 0.25], ["F", "8f", 0.0086, 0.3053, 0.969], ["F", "8f", 0.2371, 0.0226, 0.6209]], "relaxed_in": "r²SCAN+U (U = 1 eV on V)", "starting_structure": "a calculated one from the Alexandria database"}, "ground_state": {"method": "r²SCAN+U", "program": "dft", "energy_above_hull_meV_per_atom": 103, "magnetic_order": "ferromagnetic", "kind_of_order_is_decided_in_this_method": false}, "notes_on_the_results": {"notes": ["The conduction band comes within 0.02 eV of its bottom at the zone-boundary point k = (1, 0, 0) too.", "Electrons, whose edge lies at Γ: 26.5 mₑ along c, 270 along b and 620 normal to the bc plane, with a harmonic mean of 70. Their band comes within 0.02 eV of that edge at the zone-boundary point k = (1, 0, 0), where the gap counts as direct. Their density-of-states mass, that of one band with both spins which would hold as many carriers as all their valleys do, is 43.7 mₑ. At the edge's own wavevector, the next band of its spin lies 0.01 eV higher. Among the states within 0.1 eV of the edge, that vertical distance falls to zero. The other spin's edge lies at about the same level.", "Holes, whose edge lies at the zone-boundary point k = (1, 0, 0): 2.48 mₑ along c, 68 normal to the bc plane and 420 along b, with a harmonic mean of 7.15. Their density-of-states mass, that of one band with both spins which would hold as many carriers as all their valleys do, is 8.87 mₑ. At the edge's own wavevector, the next band of its spin lies 0.19 eV lower. Among the states within 0.1 eV of the edge, that vertical distance falls to about 0.10 eV. The other spin's edge lies about 5.33 eV lower.", "HSE06 puts a band edge in another valley, so the masses may differ from these.", "A check of the slopes at some points suggests that the interpolation makes the electrons about 12% too heavy.", "The remaining notes are on the crystal's structure and ground state.", "The magnetic order is undecided, since the lowest states are too close to rank with confidence."], "on_the_method": {"known_error": "We have no test on magnets or on bands as narrow as its electrons' and holes', whose masses depend strongly on the functional and the U, and whose real carriers often hop as small polarons."}}, "run_times": {"this_property": ["r²SCAN+U single point with band energies, 5 runs (14 atoms, 192 k-points, spin-polarised): from 17 s (bands at 72 k-points) to 53 s (bands at 320 k-points) on 16 vCPUs (AMD EPYC), summing to 2.6 min.", "BoltzTraP2, band interpolation and Boltzmann transport (14 atoms, 35 bands, 451 irreducible k-points): 20 s on 4 vCPUs (Intel Xeon).", "Together these used 44 vCPU-minutes."]}}